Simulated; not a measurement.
{"formula": "AuRhSnS3", "space_group": "Cmcm", "property": "lattice thermal conductivity", "of": {"temperature_K": 300}, "method": {"name": "the phonons' Boltzmann equation with three-phonon, four-phonon and isotope scattering but none by electrons, and wave-like tunnelling between branches, on forces from r²SCAN", "program": "The DFT code, phono3py 4.13 and FourPhonon 1.3, with our own scripts for the force constants", "known_error": "In our test on six metals, against the lattice's part in published calculations that have the electrons' scattering, three came within 15% and three were about 2 to 4 times too high, and four carbides and nitrides that we checked for their high values were 4 to 9 times too high."}, "notes": ["The crystal is taken as perfectly ordered, and any mixing of its elements on one kind of site, as in a solid solution, would usually lower the conductivity, and greatly if their masses differ widely.", "The conductivity is a mean over directions, for the perfect lattice as it is at 0 K, whether or not that survives to this temperature.", "The force constants were fitted to the forces in 118 randomly displaced supercells, without the long-range forces of Born charges, which need a gap.", "In r²SCAN the crystal has no gap, or one of under 0.1 eV. Heat that electrons carry, which is most of a good metal's, is left out, and so is their scattering of phonons. In our test, InAs, InSb and black phosphorus, whose calculated gaps are under 0.1 eV, came within 13% of their measured conductivities. Cu, TiC and θ-TaN came within 15% of the lattice's part in published calculations that have that scattering, but W was 4 times as high. Al was about 2 to 3.5 times as high as published even without it. TiN, HfN, TaC and NbC, which were checked for their high values, were 4 to 9 times as high as published lattice parts.", "The strongest bonds set the cubic forces' share, which says little of a loosely held atom.", "The carriers' medians are weighted by the heat that each mode carries, and that of the free path needn't be the product of the other two. These medians follow whichever modes still carry the heat, so more scattering can raise them.", "The carriers' speed along a direction is only its part that way, and the figures that name no direction are of the mean.", "Branches are counted from the lowest at each wavevector.", "The phonons' mesh has 714 wavevectors, and a listed mode's share of the heat is that of all its equivalent wavevectors together. The modes nearest Γ also stand for the longer waves that the mesh misses, so their shares, and those of the lowest frequencies, depend on the mesh. The four-phonon rates are sampled at random, so the lifetime and share of a mode that is scattered mostly that way can be far off.", "Tunnelling between branches is in the conductivity, and is left out of the shares of the heat and of the medians.", "The heat capacity and the diffusivity too are the vibrations' alone.", "The supercells' electrons are smeared by 0.2 eV, which weakens any anomaly that comes from the Fermi surface.", "Wavevectors q are in the reciprocal axes of the conventional cell. After ≡ comes the shortest equivalent one.", "The values leave out spin–orbit coupling."], "caution": "Some of these results are doubtful; see the notes after them.", "values": {"conductivity_W_per_m_K": 1.4, "conductivity_by_axis_W_per_m_K": {"a": 2.2, "b": 0.53, "c": 1.6}, "isotopically_pure_conductivity_W_per_m_K": 1.4, "conductivity_in_100_nm_grains_W_per_m_K": 1.1, "conductivity_by_axis_within_one_100_nm_grain_W_per_m_K": {"a": 1.7, "b": 0.41, "c": 1.2}, "frequency_below_which_heat_is_carried_in_100_nm_grains_cm-1": {"50%": 98, "90%": 211}, "percent_of_heat_by_the_lowest_three_branches_in_100_nm_grains": 37, "lattice_thermal_diffusivity_mm2_per_s": 0.77, "isochoric_heat_capacity_MJ_per_m3_K": 1.85, "heat_carriers": {"median_free_path_nm": 7.6, "median_speed_km_per_s": 1.9, "median_lifetime_ps": 4.4, "percent_of_heat_capacity_that_carries_half_the_heat": 1.6}, "heat_carriers_along_the_best_direction": {"median_speed_km_per_s": 2.0, "median_lifetime_ps": 2.4, "percent_of_heat_capacity_that_carries_half_the_heat": 1.1}, "heat_carriers_along_the_worst_direction": {"median_speed_km_per_s": 1.3, "median_lifetime_ps": 15, "percent_of_heat_capacity_that_carries_half_the_heat": 0.08}, "frequency_below_which_heat_is_carried_cm-1": {"50%": 36, "90%": 193}, "percent_of_heat_by_frequency_cm-1": {"0 to 50": 54, "50 to 100": 8, "100 to 150": 14, "150 to 200": 16, "200 to 250": 2, "250 to 300": 2, "over 300": 5}, "percent_of_heat_by_branch": {"1": 17, "2": 29, "3": 7, "4": 3, "5": 1, "6": 0, "7 to 36": 43}, "modes_that_carry_the_most_heat": [{"branch": 2, "at": "q = (1/17, 0, 0)", "equivalent_wavevectors": 2, "frequency_cm-1": 12, "speed_km_per_s": 2.2, "lifetime_ps": 310, "percent_of_heat": 8.5}, {"branch": 2, "at": "q = (0, 0, 1/7)", "equivalent_wavevectors": 2, "frequency_cm-1": 11, "speed_km_per_s": 2.1, "lifetime_ps": 230, "percent_of_heat": 5.4}, {"branch": 1, "at": "q = (0, 0, 1/7)", "equivalent_wavevectors": 2, "frequency_cm-1": 11, "speed_km_per_s": 2.2, "lifetime_ps": 130, "percent_of_heat": 3.5}, {"branch": 2, "at": "q = (1/17, 0, 1/7)", "equivalent_wavevectors": 4, "frequency_cm-1": 20, "speed_km_per_s": 2.4, "lifetime_ps": 41, "percent_of_heat": 2.4}, {"branch": 2, "at": "q = (1/17, 1/3, 0)", "equivalent_wavevectors": 4, "frequency_cm-1": 19, "speed_km_per_s": 1.8, "lifetime_ps": 50, "percent_of_heat": 2.1}, {"branch": 2, "at": "q = (2/17, 0, 0)", "equivalent_wavevectors": 2, "frequency_cm-1": 23, "speed_km_per_s": 1.9, "lifetime_ps": 86, "percent_of_heat": 1.5}, {"branch": 3, "at": "q = (0, 1/3, 0)", "equivalent_wavevectors": 2, "frequency_cm-1": 27, "speed_km_per_s": 3.3, "lifetime_ps": 16, "percent_of_heat": 1.5}, {"branch": 3, "at": "q = (0, 0, 1/7)", "equivalent_wavevectors": 2, "frequency_cm-1": 26, "speed_km_per_s": 4.6, "lifetime_ps": 11, "percent_of_heat": 1.3}], "heat_capacity_weighted_anharmonic_linewidth_percent_of_frequency": 4.8, "cubic_forces_at_classical_thermal_displacements_percent_of_harmonic": 18, "four_phonon_percent_of_heat_carrying_phonons_scattering": 20, "tunnelling_percent_of_conductivity": 9}, "structure": {"cell": {"a": 3.596, "b": 14.917, "c": 9.133}, "sites": [["Au", "4c", 0, 0.3077, 0.25], ["Rh", "4a", 0, 0, 0], ["Sn", "4c", 0, 0.6686, 0.25], ["S", "4c", 0, 0.0435, 0.25], ["S", "8f", 0, 0.3953, 0.0249]], "relaxed_in": "r²SCAN", "starting_structure": "a calculated one from the Open Quantum Materials Database"}, "ground_state": {"method": "r²SCAN", "program": "dft", "energy_above_hull_meV_per_atom": 88, "magnetic_order": "none"}, "notes_on_the_results": {"notes": ["The conductivity would be 28% higher without four-phonon scattering, and 1% lower in the relaxation-time approximation.", "Our own correction for the longest sound waves, which phono3py's mesh samples poorly, gives 10% of the conductivity.", "The grains' walls are taken to scatter every phonon. The conductivity in grains includes 0.14 W/(m K) of tunnelling, which was calculated again with the walls' scattering added to the modes' widths. The values by axis within one grain include tunnelling.", "Tunnelling isn't calculated again for the mean values without four-phonon scattering and with one isotope of each element, but is held at 0.13 W/(m K).", "By the fitted force constants, the lowest optical mode at Γ is 33 cm⁻¹, moving the atoms mostly along a, with 96% of its kinetic energy on Au; and the lowest mode of the waves that double the cell, at q = (1, 0, 1/2) ≡ (0, 1, 1/2), is 22 cm⁻¹, with 41% of its kinetic energy on Au, 34% on Sn, 14% on S and 11% on Rh. Under 40 cm⁻¹ the fit can be off by tens of cm⁻¹, and can hide a weak instability. A mode can be low because its atoms are heavy, so these shares needn't show which atom is held most loosely.", "At 300 K its phonons are strongly damped. Heat then also shifts their frequencies, which is left out, and can change the value by a third or more.", "The fitted force constants give no imaginary phonon.", "Its harmonic spectrum, by frozen waves, leaves it unsettled whether any mode is imaginary. The lowest came out at 10i cm⁻¹ at q = (1/5, 1, 1/5)."]}, "run_times": {"this_property": ["Drawing of randomly displaced supercells: 2 s on 4 vCPUs (AMD EPYC).", "r²SCAN single point, 122 runs: from 11 s (36 atoms, 3×3×3 k-mesh) to 1.8 min (60 atoms, 24 k-points) on 16 vCPUs, summing to 76 min.", "phono3py and FourPhonon, phonon Boltzmann transport with three-phonon scattering and randomly sampled four-phonon processes, after a fit of force constants to given forces (12 atoms, 714 three-phonon q-points): 3.2 min on 16 vCPUs (AMD EPYC).", "Together these used 21 vCPU-hours."]}}